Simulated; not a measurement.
{"formula": "Pu2MnSi2", "space_group": "C2/m", "property": "magnetic ground state among collinear orders", "method": {"name": "r²SCAN", "program": "dft", "known_error": "On compounds of Ce, Yb and the actinides in our tests, it told rightly whether a magnet has a net moment or is an antiferromagnet in 29 of 41, and gave moments to 30 of 43 that have no magnetic order."}, "notes": ["The moments are spins alone, and a site's is that within a sphere whose radius is about 0.4 of its atom's shortest bond.", "A label such as Pu1 counts that element's sites, in the structure's order.", "The values with spin–orbit coupling rest on a further run, with no atom moved and the spins started along c. All the others leave it out. A small change in an actinide's spin doesn't show that the coupling matters little.", "The polarisation is averaged over about 0.1 eV.", "Moments that are too large can reverse the polarisation's sign, as they do in iron.", "A partly filled 5f shell has several states in r²SCAN, and a calculation can end in one that is up to 0.1 eV per atom above the lowest, with another gap and another ranking of the magnetic orders. In our tests, r²SCAN's volumes for metals with moments on plutonium ran from 6% too small to 10% too large.", "The moments on plutonium are the spins alone, without the orbital moment, which opposes the spin and is usually as large or larger. The real moments on plutonium, and their order, may be quite different, and in many such metals they vanish. With five 5f electrons plutonium's real moment is about 1 μB at most, and with six it is zero, so a larger spin here doesn't mean a larger real moment.", "The fillings of the 5f orbitals in these states weren't compared, so some of the difference between them may not be a coupling of the spins.", "In our tests r²SCAN made most magnetic metals' net moments too large, a few by over half. A weak moment can be several times too large, and even a large one may not be real.", "DFT can miss strong correlation in the 5f bands of plutonium, so the real states at the Fermi level may be quite different."], "caution": "Some of these results are doubtful; see the notes after them.", "structure": {"cell": {"a": 10.689, "b": 4.279, "c": 10.528, "beta": 122.39}, "sites": [["Pu", "4i", 0.0937, 0, 0.3988], ["Pu", "4i", 0.322, 0, 0.8117], ["Mn", "4i", 0.3551, 0, 0.1279], ["Si", "4i", 0.0712, 0, 0.9382], ["Si", "4i", 0.3787, 0, 0.3848]], "relaxed_in": "r²SCAN", "starting_structure": "a calculated one from the Alexandria database"}, "values": {"magnetic_order": "ferrimagnetic", "kind_of_order_is_decided_in_this_method": false, "net_moment_μB_per_formula_unit": 7.51, "magnetisation_T": 0.86, "site_moments_μB": {"Pu1": 5.01, "Pu2": 4.9, "Mn": -3.62, "Si2": -0.08}, "spin_polarisation_at_fermi_level_percent": 59, "with_spin_orbit": {"sizes_of_spin_moments_μB": {"Pu": {"from": 4.67, "to": 4.79}, "Mn": 3.58}, "net_spin_moment_μB_per_formula_unit": 7.13}, "without_it_on_the_same_k_points": {"sizes_of_spin_moments_μB": {"Pu": {"from": 4.91, "to": 5.01}, "Mn": 3.61}, "net_spin_moment_μB_per_formula_unit": 7.53}, "list_of_orders": [{"order": "the ground state's order (spins opposed in none of the Mn–Mn pairs at 3.05 Å, all of the Mn–Pu2 pairs at 3.14 Å and all of the Mn–Pu1 pairs at 3.50 Å)", "energy_meV_per_magnetic_atom": -91}, {"order": "spins opposed in all of the Mn–Mn pairs at 3.05 Å, none of the Mn–Pu2 pairs at 3.14 Å and all of the Mn–Pu1 pairs at 3.50 Å", "energy_meV_per_magnetic_atom": -91}, {"order": "spins opposed in all of the Mn–Mn pairs at 3.05 Å, all of the Mn–Pu2 pairs at 3.14 Å and all of the Mn–Pu1 pairs at 3.50 Å", "energy_meV_per_magnetic_atom": -86}, {"order": "parallel spins", "energy_meV_per_magnetic_atom": 0}]}, "ground_state": {"method": "r²SCAN", "program": "dft", "energy_above_hull_meV_per_atom": 0}, "notes_on_the_results": {"notes": ["By their coarse meshes of k-points, the list's energies can be several meV off.", "The magnetic order is undecided, since the lowest states are too close to rank with confidence. One of them has opposed spins and no net moment, and the values are for another. Spins are opposed in all of the Mn–Pu2 pairs at 3.15 Å and in none of the Mn–Mn pairs at 3.22 Å.", "This is the lowest state found from 43 collinear starts. The list's distances and energies, per Pu or Mn atom, are from rougher runs with fewer k-points, on the structure relaxed from parallel spins. With the two compared states relaxed and with the full k-points, this state lies 127 meV per Pu or Mn atom below parallel spins. The list leaves out further states, from −71 up."]}}